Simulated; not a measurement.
{"formula": "CaBiFe2O6", "space_group": "I4mm", "property": "relaxed structure and formation energy", "method": {"name": "r²SCAN+U (U = 2.5 eV on Fe)", "program": "dft", "known_error": "On oxides and halides with a U in our tests, it missed measured formation enthalpies by 0.03 eV per atom and volumes by 1% on average. Its competing phases and elements may have used any of our builds. Put on one zero, their energies agreed within 0.13 meV per atom in nine of ten, but about one magnetic run in fifty ended in another state."}, "notes": ["A learned potential took the relaxation's first steps, and DFT finished it. No distortion of lower symmetry was looked for, except any that an order of spins or orbitals brings, so the crystal may be unstable against one.", "The values with spin–orbit coupling rest on a further run, with no atom moved and the spins started along c. All the others leave it out. In our tests on four compounds of Pb, formation energies lay 0.12 eV per atom below measured enthalpies on average without the coupling, and 0.03 below with it.", "The hull is built from a list of measured and predicted phases of these elements, in the same method. Most of those were relaxed by a learned potential and then loosely by DFT, which in a few left the potential's cell as it was.", "The energies of the metals with a U, and of O₂, F₂ and Cl₂, each have a shift that is fitted to measured formation enthalpies.", "The states at the Fermi level are averaged over about 0.1 eV.", "A label such as O1 counts that element's sites, in the structure's order.", "The formation energy is relative to fcc Ca, rhombohedral Bi, Fe's fitted energy and O₂'s fitted energy.", "Our list of phases has no other structure of this formula, so none was compared.", "The relaxed crystal is itself among the listed phases, one from the Materials Project.", "r²SCAN+U can choose the wrong magnetic order, or give one to a crystal that really has none."], "caution": "Some of these results are doubtful; see the notes after them.", "structure": {"cell": {"a": 5.515, "c": 7.756}, "sites": [["Ca", "2a", 0, 0, 0], ["Bi", "2a", 0, 0, 0.4776], ["Fe", "4b", 0, 0.5, 0.2784], ["O", "4b", 0, 0.5, 0.0433], ["O", "8c", 0.2415, 0.2415, 0.3097]], "relaxed_in": "r²SCAN+U (U = 2.5 eV on Fe)", "before_relaxation": {"source": "a calculated one from the Alexandria database", "space_group": "I4mm", "cell": {"a": 5.523, "c": 8.014}, "sites": [["Ca", "2a", 0, 0, 0], ["Bi", "2a", 0, 0, 0.4785], ["Fe", "4b", 0, 0.5, 0.2785], ["O", "4b", 0, 0.5, 0.0424], ["O", "8c", 0.2425, 0.2425, 0.3075]]}}, "values": {"formation_energy_eV_per_atom": -1.813, "energy_above_hull_meV_per_atom": 90, "band_gap_eV": 0.0, "states_at_fermi_level_per_eV_per_atom": 0.07, "unenhanced_sommerfeld_coefficient_mJ_per_K2_per_mol_of_atoms": 0.17, "density_g_per_cm3": 6.43, "volume_Å3_per_atom": 11.8, "magnetic_order": "antiferromagnetic", "kind_of_order_is_decided_in_this_method": true, "net_moment_μB_per_formula_unit": 0.0, "formation_energy_with_spin_orbit_eV_per_atom": -1.767, "band_gap_with_spin_orbit_eV": 0.0, "states_at_fermi_level_with_spin_orbit_per_eV_per_atom": 0.07, "dimensions_of_bonding": 3, "is_polar": true, "nearest_neighbours_Å": {"Fe–O": 1.82, "Bi–O": 2.29, "Ca–O": 2.5}, "neighbours": {"Ca": "12 O (4 at 2.50, 4 at 2.78 and 4 at 3.05 Å) [CaO₁₂ cuboctahedron]", "Bi": "8 O (4 at 2.29 and 4 at 2.80 Å) [4 more O at 3.27 Å]", "Fe": "6 O (1 at 1.82, 4 at 1.97 and 1 at 2.05 Å) [FeO₆ octahedron, uneven bonds, angles 83 to 97°]", "O1": "2 Fe at 1.82 and 2.05 Å (180° apart), 2 Ca at 2.78 Å and 2 Bi at 2.80 Å", "O2": "2 Fe at 1.97 Å (165° apart), 1 Bi at 2.29 Å and 2 Ca at 2.50 and 3.05 Å"}, "shortest_distances_of_other_pairs_Å": {"Bi–Fe": 3.16, "Ca–Fe": 3.25, "Ca–Bi": 3.7, "Fe–Fe": 3.88}, "lowest_mixture_of_other_formulas": [{"formula": "Fe2O3", "space_group": "R-3c", "share_of_atoms": 0.5, "formation_energy_eV_per_atom": -1.703, "structure_is_from": "the Materials Project"}, {"formula": "CaBiO3", "space_group": "R3", "share_of_atoms": 0.5, "formation_energy_eV_per_atom": -2.104, "structure_is_from": "OQMD"}], "energy_above_that_mixture_meV_per_atom": 90}, "notes_on_the_results": {"notes": ["Through its 12 O, Ca shares faces with 5 Bi and 8 Fe, and corners with 12 Ca. Through its 8 O, Bi shares faces with 5 Ca and 4 Fe, and corners with 4 Bi and 4 Fe. Through its 6 O, Fe shares faces with 4 Ca and 2 Bi, and corners with 2 Bi and 6 Fe (Fe–O–Fe 165 to 180°).", "Against the structure on which the magnetic orders were first compared, the lowest one's relaxation strains the crystal by up to 1.8%.", "Occupations of the d shells' natural orbitals, out of 1 for each spin, with U = 2.5 eV on Fe: Fe, majority 1.00 × 3, 0.98, 0.86 and minority 0.30, 0.28, 0.16 × 2, 0.09.", "The electrons with a U may settle in several states, and this is the lowest that a search found in this cell.", "It has no gap, as the valence and conduction bands overlap, by at least 0.32 eV.", "With spin–orbit coupling it has no gap, as the valence and conduction bands overlap by at least 0.32 eV. Without it there is none, as they overlap by at least 0.32 eV. The two overlaps come from different k-points, so a change in them needn't all be the coupling's.", "The crystal comes out as a metal with its U, which suits insulators: a U favours moments, and an order of charges or orbitals that would open a gap can be missed."]}, "run_times": {"relaxation_and_ground_state": ["The learned potential PET-OMat, first guess at the structure, which DFT may not use (10 atoms): 6 s on 4 vCPUs (AMD EPYC).", "r²SCAN+U single point, 13 runs: from 10 s (10 atoms, 144 k-points, light settings) to 50 s (10 atoms, 9×9×9 k-mesh, spin-polarised) on 4 vCPUs (Intel Xeon), summing to 4.5 min.", "r²SCAN+U single point, 2 runs (spin-polarised): 24 s (40 atoms, 36 k-points, light settings) and 43 s (20 atoms, 392 k-points) on 16 vCPUs (Intel Xeon).", "r²SCAN+U search for the lowest filling of the orbitals, 2 runs (spin-polarised, light settings): 14 s (20 atoms, 18 k-points) and 50 s (10 atoms, 3×3×3 k-mesh) on 4 vCPUs (Intel Xeon).", "r²SCAN+U relaxation, 2 runs (spin-polarised, 6 steps): 10 s (10 atoms, 7×7×7 k-mesh) and 31 s (20 atoms, 150 k-points) on 16 vCPUs.", "r²SCAN+U single point with band energies, 4 runs (20 atoms, 392 k-points, spin-polarised): from 19 s (bands at 7 k-points) to 1.7 min (bands at 298 k-points) on 16 vCPUs (Intel Xeon), summing to 3.7 min.", "r²SCAN+U single point with density of states (20 atoms, 72 k-points, 576-point k-mesh for the density of states, spin-polarised): 15 s on 16 vCPUs (AMD EPYC).", "r²SCAN+U+SOC single point with density of states (20 atoms, 72 k-points, 576-point k-mesh for the density of states): 36 s on 16 vCPUs (AMD EPYC).", "r²SCAN+U+SOC single point with band energies (20 atoms, 72 k-points, bands at 11 k-points): 29 s on 16 vCPUs (Intel Xeon).", "Together these used 2.2 vCPU-hours."]}}